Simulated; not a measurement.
{"formula": "CdSnAs2", "space_group": "I-42d", "property": "the elastic constants, and the bulk, shear and Young's moduli, in HSE06+D3", "method": {"name": "small strains in HSE06, starting from the crystal as relaxed in HSE06+D3", "program": "dft", "run_in": "HSE06+D3", "as_run": ["The DFT code strained the relaxed crystal in HSE06+D3. Its stresses are corrected for a coarse k-mesh by runs of r²SCAN+rVV10. r²SCAN has next to no gap there, so that correction is rough."], "in_general": "The crystal is relaxed in HSE06, with D3 dispersion if its ground state is in HSE06+D3 or has layers, chains or molecules, and strained slightly along each independent direction, in its magnetic order. Each cell's atoms are relaxed on a coarse k-mesh, and r²SCAN's change of stress on a fine one corrects for that, except in magnetic, correlated or nearly gapless insulators. The moduli are Hill's means at 0 K. The DFT code relaxes the crystal and each strained cell's atoms, and gives the stresses. Our own scripts combine them and fit the constants."}, "caution": "Some of these results are doubtful; see the notes after them.", "values": {"bulk_modulus_in_HSE06+D3_in_GPa": 62, "shear_modulus_in_HSE06+D3_in_GPa": 27, "Young's_modulus_in_HSE06+D3_in_GPa": 71}, "structure": {"cell": {"a": 6.058, "c": 11.841}, "sites": [["Cd", "4a", 0, 0, 0], ["Sn", "4b", 0, 0, 0.5], ["As", "8d", 0.2544, 0.25, 0.125]], "relaxed_in": "HSE06+D3", "starting_structure": "a calculated one from the Materials Project"}, "notes_on_the_results": {"notes": ["The DFT code strained the relaxed crystal in HSE06+D3. Its stresses are corrected for a coarse k-mesh by runs of r²SCAN+rVV10. r²SCAN has next to no gap there, so that correction is rough.", "Elastic constants in GPa (atoms relaxed under strains of about 2%, x along a and y in the plane of a and b): C₁₁ = 85.9, C₁₂ = 50.7, C₁₃ = 51.2, C₃₃ = 83.5, C₄₄ = 37.7, C₆₆ = 36.6.", "A polycrystal, by Hill's mean: bulk modulus 62.4 GPa, shear modulus 27.2 GPa, Young's modulus 71.3 GPa, Poisson's ratio 0.31.", "With 147 k-points on the coarse mesh in place of 75, the bulk and shear moduli are 62.4 and 27.1 GPa, and single strains' stiffnesses move by up to 1%.", "Held at the hybrid's lattice and not its own, and with its atoms relaxed, r²SCAN+rVV10 gives a bulk modulus of 66.1 GPa and a shear modulus of 25.2 GPa."], "on_the_method": {"caveats": ["With 147 k-points on the coarse mesh in place of 75, the bulk and shear moduli are 62.4 and 27.1 GPa, and single strains' stiffnesses move by up to 1%."]}}, "run_times": {"this_calculation": ["r²SCAN+rVV10 relaxation in a fixed cell for the elastic constants, 5 runs (8 atoms, 11×11×11 k-mesh): from 38 s (3 steps) to 2.8 min (6 steps) on 16 vCPUs (AMD EPYC), summing to 9.2 min.", "HSE06+D3 relaxation in a fixed cell for the elastic constants, 4 runs (8 atoms, 75 k-points): from 2.5 min (3 steps) to 4.3 min (4 steps) on 16 vCPUs (AMD EPYC), summing to 13 min.", "r²SCAN+rVV10 single point for the elastic constants, 8 runs (8 atoms): from 12 s (75 k-points) to 63 s (147 k-points) on 4 vCPUs, summing to 4.9 min.", "r²SCAN+rVV10 single point for the elastic constants, 4 runs (8 atoms, 11×11×11 k-mesh): 17 to 34 s each on 16 vCPUs (AMD EPYC), summing to 1.8 min.", "HSE06+D3 single point for the elastic constants, 4 runs (8 atoms, 147 k-points): 5.0 min to 3.1 h each on 16 vCPUs, summing to 3.4 h.", "Together these used 62 vCPU-hours."]}}